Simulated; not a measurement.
{"formula": "Mg3Fe2O5", "space_group": "P-1", "property": "electric field gradients and quadrupole couplings", "method": {"name": "r²SCAN+U (U = 2.5 eV on Fe)", "program": "dft", "known_error": "In our tests on 74 crystals, none a known magnet or with a U, 83 quadrupole couplings lay typically 10% from the measured ones, but small ones can be far off, and in four salts with nearly degenerate d orbitals Fe's Mössbauer splittings were mostly 1.6 to 3 times too large."}, "notes": ["The gradients are for atoms at rest. Vzz is the tensor's principal value of largest size. A coupling is the size of eQVzz/h, for the isotope's tabulated quadrupole moment Q (Stone, IAEA, INDC(NDS)-0833, 2021). A site's number counts its element's sites in the structure's order.", "The gradients are those of the magnetic state, whose order, uneven filling of the orbitals or slight distortion can give a site a gradient or an asymmetry that the structure's symmetry forbids. Where it makes a site's atoms differ, the largest is given. An NQR line leaves out the hyperfine field of that order, which would split it.", "The remaining notes are on the crystal's structure and ground state.", "The crystal's structure is within 0.1 Å of space group C2/m.", "In our tests on oxides, the gap in r²SCAN with a U missed measured ones by 0.5 eV on average, and was about as often too wide as too narrow.", "r²SCAN+U can choose the wrong magnetic order, or give one to a crystal that really has none.", "With a U, an order of the d orbitals can distort a crystal far more than it really does."], "caution": "Some of these results are doubtful; see the notes after them.", "structure": {"cell": {"a": 4.206, "b": 5.21, "c": 5.233, "alpha": 81.6, "beta": 66.64, "gamma": 66.86}, "sites": [["Mg", "1a", 0, 0, 0], ["Mg", "2i", 0.3992, 0.8032, 0.3953], ["Fe", "2i", 0.1959, 0.4025, 0.2044], ["O", "1d", 0.5, 0, 0], ["O", "2i", 0.1038, 0.186, 0.6112], ["O", "2i", 0.3055, 0.6031, 0.7871]], "relaxed_in": "r²SCAN+U (U = 2.5 eV on Fe)", "starting_structure": "a calculated one from the Materials Project"}, "values": {"sites": {"Mg1": {"Vzz_1e21_V_per_m2": 0.79, "asymmetry": 0.62, "Vzz_axis": "towards a neighbouring O", "isotope": "25Mg", "quadrupole_coupling_size_MHz": 3.79, "highest_NQR_line_MHz": 1.07}, "Mg2": {"Vzz_1e21_V_per_m2": -0.26, "asymmetry": 0.89, "Vzz_axis": "towards a neighbouring O", "isotope": "25Mg", "quadrupole_coupling_size_MHz": 1.24, "highest_NQR_line_MHz": 0.335}, "Fe": {"Vzz_1e21_V_per_m2": 18.1, "asymmetry": 0.24}, "O1": {"Vzz_1e21_V_per_m2": 2.93, "asymmetry": 0.28, "isotope": "17O", "quadrupole_coupling_size_MHz": 1.81, "highest_NQR_line_MHz": 0.536}, "O2": {"Vzz_1e21_V_per_m2": -0.98, "asymmetry": 0.64, "isotope": "17O", "quadrupole_coupling_size_MHz": 0.607, "highest_NQR_line_MHz": 0.17}, "O3": {"Vzz_1e21_V_per_m2": 2.46, "asymmetry": 0.53, "isotope": "17O", "quadrupole_coupling_size_MHz": 1.52, "highest_NQR_line_MHz": 0.436}}}, "ground_state": {"method": "r²SCAN+U", "program": "dft", "energy_above_hull_meV_per_atom": 16, "magnetic_order": "antiferromagnetic"}, "notes_on_the_results": {"notes": ["Where the asymmetry is near 1, Vzz's sign and axis say little.", "The remaining notes are on the crystal's structure and ground state.", "The crystal's relaxation began in space group C2/m with 10 atoms in the primitive cell, and didn't keep that symmetry.", "Learned potentials relaxed some other structures of this formula and put them higher, and DFT didn't calculate them, so one may still be lower.", "The lowest calculated mixture of competing phases rests on the fitted energy of Fe, with which that metal's compounds are usually off by 0.1 eV for each of its atoms, and seldom by over 0.3. Alloys and other metal-rich compounds of Fe are left out in r²SCAN+U, and one of them might lower the mixture.", "The electrons with a U may settle in several states, and this is the lowest that a search found in this cell."]}, "run_times": {"this_property": ["r²SCAN+U single point with electric field gradients (20 atoms, 320 k-points, spin-polarised): 34 s on 16 vCPUs (AMD EPYC)."]}}